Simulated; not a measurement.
{"formula": "Rb2CdSiS4", "space_group": "Fddd", "property": "Bader charges", "method": {"name": "r²SCAN+rVV10, with Bader's analysis of the density", "program": "our DFT code", "known_error": "In our tests on over 100 crystals, our DFT code's and VASP's mean charges of an element differed by 0.01 e in the median, and by about 0.3 e at most, in perchlorates, where our DFT code's match a calculation with all the electrons."}, "notes": ["A Bader charge is not an oxidation state: in a salt it's usually smaller, and in an alloy it also counts how the atoms share the space.", "Our own script averages the atoms' charges, and gives any maximum of the density on a bond between two like atoms of a non-metal or metalloid to those atoms.", "The remaining notes are on the crystal's structure and ground state.", "The gap in r²SCAN+rVV10 is typically 20 to 30% too narrow, by our tests."], "structure": {"origin_choice": 2, "cell": {"a": 6.073, "b": 13.041, "c": 23.618}, "sites": [["Rb", "16g", 0.125, 0.125, 0.3038], ["Cd", "8a", 0.125, 0.125, 0.125], ["Si", "8b", 0.125, 0.125, 0.625], ["S", "32h", 0.0787, 0.2786, 0.8233]], "relaxed_in": "r²SCAN+rVV10", "starting_structure": "a calculated one from the Alexandria database"}, "values": {"mean_charges_e": {"Rb": 0.85, "Cd": 0.83, "Si": 2.67, "S": -1.3}, "mean_basin_volumes_Å3": {"Rb": 30.8, "Cd": 20.4, "Si": 5.8, "S": 36.3}}, "ground_state": {"method": "r²SCAN+rVV10", "program": "our DFT code", "energy_above_hull_meV_per_atom": 81, "magnetic_order": "none"}, "run_times": {"this_property": ["Our DFT code, r²SCAN+rVV10 single point with Bader charges (16 atoms, 96 k-points): 24 s on 16 vCPUs (Intel Xeon)."]}}